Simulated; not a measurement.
{"formula": "ScAu2", "space_group": "I4/mmm", "property": "relaxed structure and ground state", "method": {"name": "vdW-DF3-opt2", "program": "VASP 6.6.1", "in_general": "The crystal is relaxed with density functional theory in VASP, a plane-wave PAW code, using vdW-DF3-opt2, a nonlocal van der Waals functional, with spin. DFT starts from a learned potential's guess (PET-MAD or PET-OMat) where that lies near the starting structure, and from the starting structure too where the guess goes far. A few collinear magnetic orders are tried wherever a moment survives, and the relaxation keeps the starting symmetry unless such an order lowers it. All this is at 0 K, for perfectly ordered crystals, without zero-point energy, spin–orbit coupling or a Hubbard U. VASP gives the energies, forces and stresses, and our own optimiser moves the atoms and the cell, with the stress corrected for the finite cutoff."}, "values": {"volume_Å3_per_atom": 18.2, "density_g_per_cm3": 13.35, "formation_energy_eV_per_atom": -0.868, "band_gap_eV": 0.0, "magnetic_order": "none"}, "structure": {"cell": {"a": 3.534, "c": 8.744}, "sites": [["Sc", "2a", 0, 0, 0], ["Au", "4e", 0, 0, 0.3369]], "relaxed_in": "vdW-DF3-opt2", "starting_structure": "a calculated one from the Materials Project", "before_relaxation": {"space_group": "I4/mmm", "cell": {"a": 3.544, "c": 8.777}, "sites": [["Sc", "2a", 0, 0, 0], ["Au", "4e", 0, 0, 0.3369]]}}, "notes_on_the_results": {"notes": ["Relaxed ScAu₂: space group I4/mmm, 3 atoms in the primitive cell, 18.20 Å³ per atom, 13.35 g/cm³", "Neighbours: Sc has 10 Au (8 at 2.88 and 2 at 2.95 Å) and 4 Sc at 3.53 Å. Au has 5 Au (1 at 2.85 and 4 at 2.92 Å) and 5 Sc (4 at 2.88 and 1 at 2.95 Å).", "Formation energy: −0.868 eV per atom, from hcp Sc (space group P6_3/mmc) and fcc Au (space group Fm-3m).", "Magnetism: no moments. No lower state came from starting with parallel spins.", "Band gap (vdW-DF3-opt2): none, so it is a metal. The density of states at the Fermi level, averaged over about 0.1 eV, is 0.36 per eV per atom."]}, "run_times": {"this_calculation": ["VASP, vdW-DF3-opt2 single point, 3 runs (3 atoms, light settings): from 26 s (512 k-points) to 34 s (512 k-points, spin-polarised) on 16 vCPUs, summing to 89 s.", "The learned potential PET-OMat, finite-difference Hessian to precondition DFT's relaxation, 2 runs (3 atoms): 8 to 9 s each on 4 vCPUs (AMD EPYC).", "VASP, vdW-DF3-opt2 relaxation, 2 runs (3 atoms, 3 steps): 62 s (400 k-points) and 2.7 min (1,944 k-points) on 16 vCPUs.", "VASP, vdW-DF3-opt2 single point with band energies (3 atoms, 864 k-points, bands at 184 k-points): 44 s on 16 vCPUs (AMD EPYC).", "Together these used 97 vCPU-minutes."]}}